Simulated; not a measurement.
{"formula": "Sn2S3", "space_group": "P2_1/m", "property": "Seebeck coefficient against doping and temperature", "of": {"carriers": "holes"}, "method": {"name": "Boltzmann equation at a constant relaxation time, on r²SCAN's bands with spin–orbit coupling and without rVV10", "program": "The DFT code and BoltzTraP2 26.3.1", "known_error": "In our tests on 18 doped crystals with gaps under 1 eV in r²SCAN, it missed 76 measured coefficients by 24 μV/K in the median, and nine in ten by under 100. Our checks add no k-points between the lines that a note describes, so a value can occasionally be off by several times what they show, above all where many bands cross near an edge, as in a supercell."}, "notes": ["The undoped values hang on the gap, and the coefficient above all on the assumption that electrons and holes have the same relaxation time. At 300 K they hold only for a perfect crystal, since a real one's defects can outnumber so few carriers.", "Each mass is that of one parabolic band with as many holes and the same conductivity or Seebeck coefficient. Those are of the holes alone, and count the undoped crystal's own among them.", "While one sign of carrier conducts, the coefficient depends on how the relaxation time changes with energy, and not on its length. The second set of values has scattering in proportion to the density of states, which in doped crystals missed measurements by more, nearly always falling short, and sometimes had the wrong sign.", "The highest power factor is sought among the dopings of 10¹⁷ to 10²¹ per cm³ that give the coefficient the carriers' own sign, and leave the Fermi level within 0.5 eV of the gap.", "Doping only moves the Fermi level in the static crystal's bands, which is crude at 10²¹ per cm³. Phonon drag and polarons are left out, and whether the crystal can be so doped or so heated isn't calculated."], "caution": "Some of these results are doubtful; see the notes after them.", "values": {"net_doping_per_cm3": [1e+18, 1e+19, 1e+20, 1e+21], "seebeck_coefficient_microvolt_per_K": {"300 K": [443, 252, 102, 33], "600 K": [454, 359, 182, 73], "900 K": [-24, 274, 245, 110]}, "seebeck_coefficient_with_scattering_by_density_of_states_microvolt_per_K": {"300 K": [373, null, null, -15], "600 K": [411, 278, null, -7], "900 K": [null, 247, 155, 18]}, "seebeck_coefficient_by_axis_microvolt_per_K": {"best conducting": {"300 K": [null, null, 93, 9], "600 K": [500, 341, 158, 24], "900 K": [190, 330, 207, 144]}, "second": {"300 K": [467, 277, 128, 44], "600 K": [447, 400, 222, 102], "900 K": [-82, 275, 290, 52]}, "third": {"300 K": [418, 226, 129, 86], "600 K": [null, 478, 343, 142], "900 K": [-377, -50, 374, 178]}}, "conductivity_over_relaxation_time_1e18_per_ohm_m_s": {"300 K": [null, null, 5.6, 27], "600 K": [0.062, 0.52, 4.5, 25], "900 K": [0.36, 0.51, 3.5, 23]}, "conductivity_over_relaxation_time_by_axis_1e18_per_ohm_m_s": {"best conducting": {"300 K": [null, null, 13, 38], "600 K": [0.13, 1.1, 9.4, 34], "900 K": [0.48, 0.9, 6.5, 30]}, "second": {"300 K": [0.043, 0.43, 3.9, 33], "600 K": [0.046, 0.38, 3.7, 31], "900 K": [0.37, 0.48, 3.4, 29]}, "third": {"300 K": [0.0047, 0.043, 0.23, 11], "600 K": [0.0099, 0.044, 0.46, 10], "900 K": [0.23, 0.16, 0.7, 9.8]}}, "undoped_seebeck_coefficient_microvolt_per_K": {"300 K": null, "600 K": null, "900 K": -77}, "undoped_seebeck_coefficient_with_scattering_by_density_of_states_microvolt_per_K": {"300 K": null, "600 K": null, "900 K": null}, "undoped_seebeck_coefficient_by_axis_microvolt_per_K": {"best conducting": {"300 K": null, "600 K": 299, "900 K": 145}, "second": {"300 K": -234, "600 K": -160, "900 K": -137}, "third": {"300 K": -1023, "600 K": -594, "900 K": -390}}, "undoped_conductivity_over_relaxation_time_1e18_per_ohm_m_s": {"300 K": null, "600 K": 0.031, "900 K": 0.36}, "undoped_conductivity_over_relaxation_time_by_axis_1e18_per_ohm_m_s": {"best conducting": {"300 K": null, "600 K": 0.045, "900 K": 0.45}, "second": {"300 K": 3.7e-05, "600 K": 0.028, "900 K": 0.37}, "third": {"300 K": 2.7e-05, "600 K": 0.02, "900 K": 0.25}}, "undoped_carriers_of_each_sign_per_cm3": {"300 K": 350000000000000.0, "600 K": 2.9e+17, "900 K": 4.2e+18}, "fermi_level_below_the_valence_band_top_eV": {"300 K": [-0.07, -0.01, 0.09, 0.29], "600 K": [-0.21, -0.09, 0.05, 0.27], "900 K": [-0.26, -0.19, -0.01, 0.23]}, "conductivity_mass_in_electron_masses": {"300 K": [null, null, 0.5, 1.0], "600 K": [0.53, 0.54, 0.62, 1.1], "900 K": [0.73, 0.73, 0.8, 1.2]}, "seebeck_mass_in_electron_masses": {"300 K": [0.68, 0.69, 0.79, 1.1], "600 K": [0.82, 0.82, 0.88, 1.3], "900 K": [0.98, 0.98, 1.0, 1.3]}, "highest_power_factor_over_relaxation_time_1e10_W_per_m_K2_s": {"300 K": null, "600 K": 16, "900 K": 28}, "doping_at_that_power_factor_per_cm3": {"300 K": null, "600 K": 2e+20, "900 K": 6e+20}, "seebeck_coefficient_at_that_power_factor_microvolt_per_K": {"300 K": null, "600 K": 144, "900 K": 134}, "gap_of_these_bands_eV": 0.56}, "structure": {"cell": {"a": 7.651, "b": 3.755, "c": 8.511, "beta": 98.19}, "sites": [["Sn", "2e", 0.1163, 0.25, 0.3408], ["Sn", "2e", 0.6715, 0.25, 0.1319], ["S", "2e", 0.1152, 0.25, 0.8987], ["S", "2e", 0.5564, 0.25, 0.8297], ["S", "2e", 0.7972, 0.25, 0.4401]], "relaxed_in": "r²SCAN+rVV10", "starting_structure": "a calculated one from the Alexandria database"}, "ground_state": {"method": "r²SCAN+rVV10", "program": "dft", "energy_above_hull_meV_per_atom": 72, "magnetic_order": "none"}, "notes_on_the_results": {"notes": ["The undoped crystal's own electrons and holes change the coefficient by 10 μV/K or more up to 10¹⁸ per cm³ at 600 K and up to 10¹⁹ at 900 K, and the second set's often at heavier doping and lower temperature too. Those values, of which some even have their sign reversed, hang on the gap, and on giving electrons and holes the same relaxation time. r²SCAN usually makes a gap too narrow. HSE06 gives these bands a gap of 0.95 eV.", "The bands have a gap of 0.56 eV, against a gap of 0.56 eV without spin–orbit coupling.", "Within 0.3 eV of their top, the valence bands have maxima at the zone-boundary point k = (0, 0, 0.5) (one valley). Here k is in the reciprocal axes of the conventional cell. Valleys with a barrier of under 15 meV between them count as one. Where two bands cross, the interpolation can make the crossing look like a valley.", "The sums count the calculated bands' states within 1.2 eV of the band edges, with BoltzTraP2's limit on the Fermi function's argument (fd._FD_XMAX) set to 60. For the second set, our script finds the mean squared velocity at each energy in bins of 0.005 meV, on up to eight randomly shifted k-meshes.", "BoltzTraP2 interpolated the bands from 2,393 k-points that symmetry leaves distinct, and misses further points near the edges by about 1 meV. The crystal's lattice planes lie up to 8.4 Å apart, so each k-point near a band edge was put on a line of 12 across the zone, at right angles to those planes. As a check, the sums were repeated with lines of half as many, and with a Fourier series that is smoother from one line to the next, each time with other random shifts. That changes the given tables of Seebeck coefficients and conductivities by 5% or less, with a coefficient's size taken as at least 86 μV/K and at most 500. Any that it changes by over 5%, or doesn't give, is null, as is an axis's coefficient wherever its conductivity is. So is any mass or power factor that rests on one, or itself changes by over 10%, or whose best doping isn't settled.", "The values without an axis are for grains of all orientations side by side. In so low a symmetry the axes are the conductivity's principal ones, which are found anew at each doping and temperature. It can conduct under 5% as well along the third as it does at best, so the coefficient there is of little use, and a few carriers of the other sign can set it.", "The remaining notes are on the crystal's structure and ground state.", "The crystal lies 72 meV per atom above another structure of this formula, a measured one (COD 9011236) in space group Pnma.", "At its size, the gap in r²SCAN+rVV10 is typically 20 to 40% too narrow, by our tests, and can be under half the real one."]}, "run_times": {"this_property": ["r²SCAN single point, 2 runs (10 atoms): 8 s (36 k-points) and 14 s (150 k-points) on 4 vCPUs (AMD EPYC).", "r²SCAN single point with band energies (10 atoms, 96 k-points, bands at 170 k-points): 8 s on 16 vCPUs (AMD EPYC).", "r²SCAN single point with band energies, 2 runs (10 atoms, 96 k-points): 10 s (bands at 31 k-points) and 11 s (bands at 44 k-points) on 4 vCPUs (AMD EPYC).", "r²SCAN+SOC single point with band energies, 4 runs (10 atoms, 80 k-points): from 18 s (bands at 48 k-points) to 53 s (bands at 259 k-points) on 16 vCPUs (AMD EPYC), summing to 2.3 min.", "r²SCAN+SOC single point with band energies, 8 runs (10 atoms, 80 k-points): from 35 s to 98 s (both of those: bands at 222 k-points) on 16 vCPUs (Intel Xeon), summing to 9.8 min.", "BoltzTraP2, band interpolation and Boltzmann transport (10 atoms, 5 bands, 2,393 irreducible k-points): 1.7 min on 16 vCPUs (AMD EPYC).", "BoltzTraP2, band interpolation and Boltzmann transport, 2 runs (10 atoms, 5 bands): 39 s (2,393 irreducible k-points) and 59 s (1,804 irreducible k-points) on 4 vCPUs (Intel Xeon).", "BoltzTraP2, band interpolation and search for valleys (10 atoms, 5 bands, 624 irreducible k-points): 19 s on 4 vCPUs (AMD EPYC).", "Together these used 3.9 vCPU-hours."]}}